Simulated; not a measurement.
{"formula": "Lu5Pd2Sb", "space_group": "I4/mcm", "property": "orbital make-up of the electronic states", "method": {"name": "r²SCAN, with Löwdin's projections of the states", "program": "our DFT code", "known_error": "In our tests on 61 crystals, our DFT code and VASP agreed within 0.05 eV on a centre and 1 point on a share nine times in ten, but another choice of orbitals often changes a share by 10 to 60% of itself, and typically moves a centre by 0.1 eV, or by 0.3 for an early metal's d and 0.7 for a metal's p."}, "notes": ["Our DFT code projects the states on free atoms' orbitals, made orthogonal by Löwdin's method, and our own script averages over energy, so counts and shares are approximate.", "A shell's centre is the mean energy of the middle 80% of its filled states, over all its element's atoms, and its marks are the means around their 10% and 90% points. Its count includes its share of the bonds, so a formally empty shell has one too.", "Energies are from the Fermi level, and states are counted down to −12 eV, or −17 for Lu 5d, Sb 5s and Sb 5p. A shell may have gaps between its marks, so its centre is a mean and needn't be a level. Weight in a distant band can pull a mark far out, and the centre too.", "Densities of states are of both spins, and are converged to about 5%, except beside narrow peaks and in dips. Those at the Fermi level are averaged over about 0.1 eV, so beside a steep edge they take in its tail.", "The rest of the states lies in shells that aren't named, such as most elements' outer s, or in no orbital, as between the atoms. Most metals' empty p shells aren't projected on, so their neighbours' counts and shares take in part of that weight.", "The d shell of Lu is wide enough to take in part of the neighbours' states, so its weight in the filled states and at the Fermi level can be too high.", "r²SCAN puts Lu's filled 4f levels too high, so their centre is too shallow.", "These states are calculated without spin–orbit coupling, which would split Lu 4f and Sb 5p."], "structure": {"cell": {"a": 7.535, "c": 13.363}, "sites": [["Lu", "4c", 0, 0, 0], ["Lu", "16l", 0.155, 0.655, 0.1436], ["Pd", "8h", 0.3623, 0.8623, 0], ["Sb", "4a", 0, 0, 0.25]], "relaxed_in": "r²SCAN", "starting_structure": "a calculated one from the Materials Project"}, "values": {"filled_shells": {"Lu 5d": {"electrons_per_atom": 2.1, "centre_eV": -2.2, "lower_mark_eV": -5.2, "upper_mark_eV": -0.3}, "Lu 4f": {"electrons_per_atom": 14.0, "centre_eV": -5.31, "lower_mark_eV": -5.5, "upper_mark_eV": -5.2}, "Pd 4d": {"electrons_per_atom": 9.2, "centre_eV": -3.79, "lower_mark_eV": -4.6, "upper_mark_eV": -2.9}, "Sb 5s": {"electrons_per_atom": 1.4, "centre_eV": -10.2, "lower_mark_eV": -10.4, "upper_mark_eV": -7.7}, "Sb 5p": {"electrons_per_atom": 3.8, "centre_eV": -3.41, "lower_mark_eV": -5.1, "upper_mark_eV": -1.5}}, "states_at_the_fermi_level_per_eV_per_atom": 0.44, "mean_states_per_eV_per_atom_in_ranges_from_the_fermi_level": {"−1.5 to 0 eV": 0.59, "−0.3 to 0 eV": 0.54, "0 to 0.3 eV": 0.7, "0 to 1.5 eV": 0.93}, "shares_at_the_fermi_level_percent": {"Lu 5d": 75, "Pd 4d": 5, "Sb 5p": 3, "the rest": 16}, "states_at_the_fermi_level_per_eV_per_atom_of_its_element": {"Lu 5d": 0.52, "Lu 4f": 0.001, "Pd 4d": 0.089, "Sb 5s": 0.017, "Sb 5p": 0.093}}, "ground_state": {"method": "r²SCAN", "program": "our DFT code", "energy_above_hull_meV_per_atom": 0, "magnetic_order": "none"}, "notes_on_the_results": {"notes": ["Within 1.5 eV of the Fermi level the density of states, per eV and atom and averaged over about 0.1 eV, is highest (1.19) at +0.65 eV. Within 1.5 eV of the Fermi level it is lowest (0.32) at −1.45 eV."]}, "run_times": {"this_property": ["Our DFT code, r²SCAN single point with density of states (16 atoms, 6×6×6 k-mesh, 10×10×10 k-mesh for the density of states): 73 s on 16 vCPUs (AMD EPYC)."]}}